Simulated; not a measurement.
{"formula": "C8H5NO4", "space_group": "Pna2_1", "property": "electric field gradients and quadrupole couplings", "method": {"name": "r²SCAN+rVV10", "program": "dft", "known_error": "In our tests on 74 crystals, 83 quadrupole couplings of various elements lay typically 10% from the measured ones, and within 25% four times in five, though small ones can be far off."}, "notes": ["The gradients are for atoms at rest. Vzz is the tensor's principal value of largest size. A coupling is the size of eQVzz/h, for the isotope's tabulated quadrupole moment Q (Stone, IAEA, INDC(NDS)-0833, 2021). A site's number counts its element's sites in the structure's order.", "Our tests had no ²H, and no ¹⁴N in a molecule. Where water or a CH₃, NH₃ or NH₄ group turns, a measured coupling is an average, and can be far smaller.", "The remaining notes are on the crystal's structure and ground state.", "In a crystal of molecules, the gap in r²SCAN+rVV10 was typically 35 to 45% narrower than by G₀W₀ in our tests."], "caution": "Some of these results are doubtful; see the notes after them.", "structure": {"cell": {"a": 9.132, "b": 13.096, "c": 5.939}, "sites": [["C", "4a", 0.0587, 0.1824, 0], ["C", "4a", 0.0528, 0.2823, 0.0779], ["C", "4a", 0.1165, 0.3138, 0.2801], ["C", "4a", 0.1281, 0.1136, 0.1401], ["C", "4a", 0.1436, 0.0028, 0.114], ["C", "4a", 0.1892, 0.1419, 0.3454], ["C", "4a", 0.187, 0.243, 0.4159], ["C", "4a", 0.2546, 0.5476, 0.9556], ["H", "4a", -0.0077, 0.8397, 0.3429], ["H", "4a", 0.1099, 0.3932, 0.3296], ["H", "4a", 0.1366, 0.5482, 0.9811], ["H", "4a", 0.1919, 0.0307, 0.6161], ["H", "4a", 0.2624, 0.7672, 0.0717], ["O", "4a", 0.0496, 0.5583, 0.5239], ["O", "4a", 0.0744, 0.671, 0.26], ["O", "4a", 0.1055, 0.9479, 0.9611], ["O", "4a", 0.2111, 0.9659, 0.3002], ["N", "4a", 0.0282, 0.6438, 0.4443]], "relaxed_in": "r²SCAN+rVV10", "starting_structure": "a measured one from the Crystallography Open Database"}, "values": {"sites": {"C1": {"Vzz_1e21_V_per_m2": 3.48, "asymmetry": 0.23}, "C2": {"Vzz_1e21_V_per_m2": -2.89, "asymmetry": 0.8}, "C3": {"Vzz_1e21_V_per_m2": 3.67, "asymmetry": 0.3}, "C4": {"Vzz_1e21_V_per_m2": 2.07, "asymmetry": 0.51}, "C5": {"Vzz_1e21_V_per_m2": -3.49, "asymmetry": 0.8}, "C6": {"Vzz_1e21_V_per_m2": 3.68, "asymmetry": 0.26}, "C7": {"Vzz_1e21_V_per_m2": 2.95, "asymmetry": 0.22}, "C8": {"Vzz_1e21_V_per_m2": 4.78, "asymmetry": 0.24}, "H1": {"Vzz_1e21_V_per_m2": 2.82, "asymmetry": 0.04, "isotope": "2H", "quadrupole_coupling_size_MHz": 0.195, "highest_NQR_line_MHz": 0.148}, "H2": {"Vzz_1e21_V_per_m2": 2.79, "asymmetry": 0.04, "isotope": "2H", "quadrupole_coupling_size_MHz": 0.193, "highest_NQR_line_MHz": 0.146}, "H3": {"Vzz_1e21_V_per_m2": 2.69, "asymmetry": 0.07, "isotope": "2H", "quadrupole_coupling_size_MHz": 0.186, "highest_NQR_line_MHz": 0.143}, "H4": {"Vzz_1e21_V_per_m2": 2.61, "asymmetry": 0.08, "isotope": "2H", "quadrupole_coupling_size_MHz": 0.18, "highest_NQR_line_MHz": 0.139}, "H5": {"Vzz_1e21_V_per_m2": 2.86, "asymmetry": 0.05, "isotope": "2H", "quadrupole_coupling_size_MHz": 0.197, "highest_NQR_line_MHz": 0.151}, "O1": {"Vzz_1e21_V_per_m2": -22.1, "asymmetry": 0.69, "isotope": "17O", "quadrupole_coupling_size_MHz": 13.7, "highest_NQR_line_MHz": 3.8}, "O2": {"Vzz_1e21_V_per_m2": -22.3, "asymmetry": 0.65, "isotope": "17O", "quadrupole_coupling_size_MHz": 13.8, "highest_NQR_line_MHz": 3.87}, "O3": {"Vzz_1e21_V_per_m2": -13.9, "asymmetry": 0.09, "isotope": "17O", "quadrupole_coupling_size_MHz": 8.58, "highest_NQR_line_MHz": 2.57}, "O4": {"Vzz_1e21_V_per_m2": 15.0, "asymmetry": 0.52, "isotope": "17O", "quadrupole_coupling_size_MHz": 9.27, "highest_NQR_line_MHz": 2.65}, "N": {"Vzz_1e21_V_per_m2": -2.55, "asymmetry": 0.07, "Vzz_axis": "at 61° to its shortest bond (to O)", "isotope": "14N", "quadrupole_coupling_size_MHz": 1.26, "highest_NQR_line_MHz": 0.967}}}, "ground_state": {"method": "r²SCAN+rVV10", "program": "dft", "energy_above_hull_meV_per_atom": 405, "magnetic_order": "none"}, "notes_on_the_results": {"notes": ["Among the atoms of N, Vzz lies along 4 different directions.", "By Löwdin's projections, N's p orbital along the axis of Vzz holds 1.13 electrons, and the two across it 1.06 each on average. These counts move charge from anions to cations, so they compare only between sites with like neighbours, and to about 0.03 electron. In our tests an imbalance of under 0.2 electron followed the gradient poorly.", "Where the asymmetry is near 1, Vzz's sign and axis say little.", "The remaining notes are on the crystal's structure and ground state.", "Its volume ends 8% smaller than in the measured structure from which it began. The calculation leaves out thermal and zero-point expansion."]}, "run_times": {"this_property": ["r²SCAN+rVV10 single point with electric field gradients (72 atoms, 60 k-points): 37 s on 16 vCPUs (Intel Xeon).", "r²SCAN+rVV10 single point (72 atoms, 60 k-points): 96 s on 16 vCPUs (Intel Xeon).", "Together these used 35 vCPU-minutes."]}}